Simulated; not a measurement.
{"formula": "Ba3GeO", "space_group": "Pnma", "property": "surface energy and band edges", "of": {"face": "(0 1 0)", "terminations": ["half a plane of Ba, with O at 0.41 Å beneath it as cut", "half a plane of Ba, with BaGe at 2.27 Å beneath it as cut"]}, "method": {"name": "r²SCAN+rVV10 on a slab, with HSE06 for the band edges that are marked so", "program": "dft", "known_error": "In our tests on ten faces, ionisation energies were on average 0.4 eV off in HSE06 and 0.8 in r²SCAN, and up to 1.1 and 1.7 too low (MgO), and seven faces' affinities 0.3 and 0.4 eV off on average, and up to 0.9 and 1.2; the surface energy is untested."}, "notes": ["The band edges given are the crystal's own.", "The surface stress is rough: in our test on one face of a metal, it went from 0.8 to 1.9 N/m with the mesh and the thickness.", "The cut leaves half of one plane on each side, and a face that ends in a whole plane can have very different values.", "The cut breaks 8.8 Ba–Ge (3.32 to 3.80 Å) and 7.0 Ba–O (2.72 to 2.73 Å) bonds per nm², for the two new faces together.", "The slab's two sides differ, so its energy and stress are their means, and any pair of numbers is in the order of the terminations.", "The slab is bare and stoichiometric. A learned potential (PET-OMat) chose its cut and starting positions, from which r²SCAN+rVV10 relaxed it, with its middle held. A reconstruction may have been missed."], "caution": "Some of these results are doubtful; see the notes after them.", "structure": {"cell": {"a": 7.582, "b": 10.701, "c": 7.513}, "sites": [["Ba", "4c", 0.0147, 0.25, 0.0733], ["Ba", "8d", 0.2171, 0.0381, 0.7162], ["Ge", "4c", 0.4706, 0.25, 0.9903], ["O", "4a", 0, 0, 0]], "relaxed_in": "r²SCAN+rVV10", "starting_structure": "a calculated one from the Materials Project", "slab": {"atoms": 80, "thickness_A": 21.4, "surface_cell": {"a": 7.51, "b": 15.16, "gamma": 90.0}}}, "values": {"mean_surface_energy_J_per_m2": 0.81, "ionisation_energy_eV": [1.89, 2.23], "electron_affinity_eV": [1.46, 1.79], "ionisation_energy_hse06_eV": [1.73, 2.16], "electron_affinity_hse06_eV": [1.15, 1.58], "work_function_eV": [1.93, 2.27], "mean_tensile_surface_stress_averaged_over_directions_N_per_m": 0.3, "outer_atoms_move_out_from_slab_middle_A": [{"Ba": -0.16}, {"Ba": -0.2}]}, "ground_state": {"method": "r²SCAN+rVV10", "program": "dft", "energy_above_hull_meV_per_atom": 0, "magnetic_order": "none"}, "notes_on_the_results": {"notes": ["The slab has next to no gap, because its faces have states of their own or charge passes between them. Moments or a larger reconstruction could open a gap and lower the energy.", "HSE06 was run on a mesh that is coarse for a slab with no gap, so its band edges are less sure.", "Another cut of this face, which the learned potential puts about as low or lower, wasn't calculated to the end or failed a check.", "The remaining notes are on the crystal's structure and ground state.", "In r²SCAN+rVV10, a gap as narrow as this crystal's is often half the real one, or less."]}, "run_times": {"this_property": ["The learned potential PET-OMat, first guess at the structure, which DFT may not use (20 atoms): 15 s on 4 vCPUs (AMD EPYC).", "The learned potential PET-OMat, screening and relaxations of candidate slabs, 3 runs (at most 128 atoms): from 48 s (1 face) to 6.5 min (12 faces) on 16 vCPUs (Intel Xeon), summing to 8.3 min.", "r²SCAN+rVV10 relaxation in a fixed cell, 7 runs (cell with vacuum): from 7.0 min (40 atoms, 15 k-points, 4 steps) to 43 min (80 atoms, 15 k-points, 8 steps) on 16 vCPUs (AMD EPYC), summing to 1.8 h.", "r²SCAN+rVV10 single point, 17 runs: from 9 s (20 atoms, 60 k-points) to 27 min (80 atoms, 8 k-points, cell with vacuum) on 16 vCPUs, summing to 58 min.", "r²SCAN+rVV10 single point, 2 runs (80 atoms, 32 k-points, cell with vacuum): 22 to 24 min each on 32 vCPUs.", "r²SCAN+rVV10 single point with band energies, 2 runs (60 atoms, 12 k-points, bands at 14 k-points, cell with vacuum): 5.0 to 16 min each on 16 vCPUs (AMD EPYC).", "r²SCAN+rVV10 single point with band energies, 2 runs (20 atoms, bands at 1 k-point): 51 s (24 k-points) and 56 s (32 k-points) on 4 vCPUs (AMD EPYC).", "r²SCAN+rVV10 single point with band energies (80 atoms, 32 k-points, bands at 17 k-points, cell with vacuum): 14 min on 32 vCPUs (AMD EPYC).", "HSE06 single point with band energies (20 atoms, 24 k-points, bands at 1 k-point): 2.2 min on 32 vCPUs (AMD EPYC).", "HSE06 single point, 3 runs (40 atoms, 6 k-points, cell with vacuum): 21 to 36 min each on 16 vCPUs (AMD EPYC), summing to 78 min.", "Together these used 106 vCPU-hours.", "These runs were for 4 cuts of its faces together."]}}